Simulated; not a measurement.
{"formula": "Hf2ON2", "space_group": "I4/mmm", "property": "point defect", "of": {"defect": "interstitial O"}, "method": {"name": "DD-RSH-CAM supercell at one k-point, with the atoms held where r²SCAN left them after a search in PBEsol, and corrected for its size", "program": "VASP 6.6.1, with our DFT code for the band gap and the permittivities, and pydefect 0.10.1 for the correction", "known_error": "This sort of defect wasn't checked systematically, but donors' levels deeper than 0.1 eV were 0.4 eV from measured ones on average, and anion vacancies' 0.2 eV."}, "notes": ["Charges from 0 to −2 were calculated, in a supercell of 60 atoms whose images lie 10.9 Å apart. There, at one mean-value k-point, away from Γ, VASP relaxed seven defect structures with PBEsol, and then, with r²SCAN, the best at each charge that the defect held. A relaxation stops, often at its first step in the second functional, once it is predicted to gain under 4 meV more in the first or 8 meV in the second, and that gain is counted. One that runs out of steps may have up to 50 meV left. The size correction (after Kumagai and Oba) uses a static permittivity of 6.4 to 15.0 by axis.", "VASP then ran DD-RSH-CAM on three of the defect's structures and on the perfect cell, with the atoms held. Those are the states that were stable in r²SCAN or might become so, and the hybrid hasn't tested any other charge. The valence-band top is the perfect cell's highest level, moved by r²SCAN's step from its k-point to the true top, and the gap of 3.9 eV is DD-RSH-CAM's by our DFT code. These values leave out spin–orbit coupling, which hardly changes the ground state's gap. DD-RSH-CAM's share of exact exchange falls from 100% at short range to 20% at long range, which is the inverse of the crystal's electronic permittivity, and is half way between at 0.4 Å. Where a band edge is made of d levels whose shell isn't full, DD-RSH-CAM's gap can be far too wide: by 1 to 3 eV in the monoxides from MnO to NiO (Liu et al., 2020, J. Phys.: Condens. Matter 32, 015502). In our tests it is 0.7 eV too wide in TiO₂, whose shell is empty, and in LiCoO₂, whose cobalt has no moment, it is 6.5 eV where HSE06 gives 4.2.", "Only its likeliest places were calculated, so a lower one may have been missed. Only the nearest neighbours are listed, so longer bonds may be left out.", "The remaining notes are on the crystal's structure and ground state.", "The gap in r²SCAN is typically 20 to 30% too narrow, by our tests."], "caution": "Some of these results are doubtful; see the notes after them.", "values": {"host_band_gap_eV": 3.86, "stable_charges": [0, -2], "further_charges_may_be_stable": true, "transition_levels": [{"charges": "0/-2", "above_valence_band_eV": 2.56, "below_conduction_band_eV": 1.3}]}, "structure": {"cell": {"a": 3.991, "c": 10.852}, "sites": [["Hf", "4e", 0, 0, 0.179], ["O", "2a", 0, 0, 0], ["N", "4d", 0, 0.5, 0.25]], "relaxed_in": "r²SCAN", "starting_structure": "a calculated one from the Open Quantum Materials Database"}, "ground_state": {"method": "r²SCAN", "program": "our DFT code", "energy_above_hull_meV_per_atom": 46, "magnetic_order": "none"}, "notes_on_the_results": {"notes": ["As the Fermi level rises through the gap, the defect's charge goes from 0 to −2. (0/−2) lies 2.56 eV above the valence-band top and 1.30 eV below the conduction-band bottom. It takes more than one electron at once (negative U), and there the charge −1 lies 0.11 eV higher. No positive state was found to be stable in the gap.", "Counting from the valence-band top, the study from r²SCAN's energies, in HSE06's gap of 3.0 eV, has (0/−2) at 1.68 eV. That puts (0/−2) 1.34 eV below HSE06's conduction-band bottom.", "At a charge of −2, it has 2 Hf at 2.04 Å. At a charge of 0, it has 1 N at 1.51 Å.", "At a charge of 0, DD-RSH-CAM leaves a force of 0.8 eV/Å, net of any in the perfect cell, on an atom, so that state might gain up to some tenths of an eV by relaxing.", "No run was made at a positive charge, since the search stops where PBEsol shows no level of the defect's own for more holes, so such a state isn't ruled out.", "The remaining notes are on the crystal's structure and ground state.", "The crystal's relaxation began in space group C2/m with 5 atoms in the primitive cell, and ended within 0.03 Å of the higher symmetry of space group I4/mmm.", "The crystal lies 46 meV per atom above another structure of this formula, one from the Materials Project in space group P1."]}, "run_times": {"this_property": ["Our DFT code, r²SCAN DFPT permittivity and Born charges with their ground state (5 atoms, 192 k-points, 768-point k-mesh for the field's response in a reduced basis, 2,160-point k-mesh for the sum of the electric susceptibility): 5.5 min on 4 vCPUs (AMD EPYC).", "Our DFT code, RPA@r²SCAN dielectric matrix at one q-point with its ground state (5 atoms, 9 k-points, 776 empty bands, 150 eV screening cutoff): 9 s on 4 vCPUs (AMD EPYC).", "Our DFT code, DD-RSH-CAM single point (5 atoms, 128 k-points): 24 s on 16 vCPUs (AMD EPYC).", "Our DFT code, DD-RSH-CAM's screened stand-in single point with band energies (5 atoms, 128 k-points, bands at 5 k-points): 48 s on 16 vCPUs (AMD EPYC).", "Our DFT code, r²SCAN single point, 2 runs (5 atoms): 4 s (128 k-points) and 6 s (512 k-points) on 4 vCPUs (AMD EPYC).", "Our DFT code, HSE06 single point with band energies (5 atoms, 128 k-points, bands at 5 k-points): 42 s on 16 vCPUs (AMD EPYC).", "Our DFT code, r²SCAN single point with band energies (5 atoms, 243 k-points, bands at 4 k-points): 5 s on 4 vCPUs (AMD EPYC).", "Our DFT code, r²SCAN DFPT Γ-point phonons, permittivity and Born charges with their ground state (5 atoms, 192 k-points, 768-point k-mesh for the field's response in a reduced basis, 2,160-point k-mesh for the sum of the electric susceptibility): 2.3 min on 16 vCPUs (AMD EPYC).", "pydefect, finite-size charge corrections, 7 runs: 2 to 3 s each on 4 vCPUs, summing to 15 s.", "Its runs, timed or not, include those on the perfect crystal, and the semilocal search for the defect's structures."]}}